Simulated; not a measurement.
{"formula": "MgGa", "space_group": "P4/mmm", "property": "optical response and colour of a metal", "method": {"name": "r²SCAN", "program": "dft", "known_error": "In our tests on 21 metals, its reflectance near 633 nm missed the measured one by 4 percentage points in the median, but by 19 to 28 in copper, TiN and AuAl₂, and in an earlier test by 38 in VN."}, "notes": ["The spectrum is that of independent particles, without local fields or spin–orbit coupling. The free electrons' damping isn't calculated, but taken as 0.1 eV. The transitions between bands are smeared by 0.1 eV, and their lifetimes, which would smooth peaks and dips, are left out.", "A reflectance is a flat surface's at normal incidence, and the colour is that of its mirror reflection in daylight. They and ε are means over polarisations. The film is free-standing and has that mean ε, and the sunlight is AM1.5G. The sphere is far smaller than the wavelength, and a value for a range is a mean over photon energy. The dip is the lowest clear local minimum from 390 to 750 nm, and its place is only rough.", "The lowest plasmon is taken as the first energy at which ε₁ rises through zero with an ε₂ under 2, or under 5 if that zero is sharp. The strongest peak of energy loss can lie far higher. Over 8 eV ε₁ often grazes zero, so the plasmon can be many eV wide, and another zero could have counted. Its energy hasn't been tested against measurement."], "caution": "The crystal's structure or ground state is in some doubt; see the notes after the results.", "values": {"unscreened_plasma_energy_of_free_electrons_eV": 9.91, "least_unscreened_plasma_energy_over_polarisations_eV": 9.37, "polarisation_of_plasmon_and_onset": "none, as they are those of the mean ε", "lowest_plasmon_eV": 13.24, "interband_onset_eV": null, "reflectance_percent": {"450 nm": 76, "550 nm": 69, "633 nm": 76, "650 nm": 74}, "permittivity_at_633_nm": {"ε1": -9.2, "ε2": 12}, "dip_in_reflectance": {"wavelength_nm": 520, "reflectance_percent": 65}, "interband_ε2": {"0.5 eV": 15, "0.75 eV": 5.9, "1 eV": 28, "1.25 eV": 28, "1.5 eV": 11, "2 eV": 15, "3 eV": 13, "5 eV": 2.0}, "plasmonic_quality_−ε1/ε2_at_633_nm": 0.76, "colour_CIELAB": {"L*": 88, "a*": 8, "b*": -3, "C*": 8}, "sunlight_absorbed_by_an_opaque_piece_percent": 17, "daylight_through_a_10_nm_film_percent": 20, "width_of_hyperbolic_range_eV": 0.15, "absorption_of_a_small_sphere_in_water_um2_per_um3": {"400 to 700 nm": 8.5, "700 to 1350 nm": 2.6}, "mean_interband_ε2_from_800_to_2500_nm": 19}, "structure": {"cell": {"a": 3.012, "c": 4.056}, "sites": [["Mg", "1a", 0, 0, 0], ["Ga", "1d", 0.5, 0.5, 0.5]], "relaxed_in": "r²SCAN", "starting_structure": "a calculated one from the Materials Project"}, "ground_state": {"method": "r²SCAN", "program": "dft", "energy_above_hull_meV_per_atom": 46, "magnetic_order": "none"}, "notes_on_the_results": {"notes": ["The free electrons' plasma energy is 9.91 eV (10.2 across c and 9.4 along c). With the transitions between bands, the lowest plasmon lies at 13.24 eV, where the mean ε₁ rises through zero and ε₂, with the free electrons' part, is 0.08. By axis, the lowest plasmons are: none under 8 eV across c and 1.79 eV along c.", "Up to 8 eV, the mean ε₂ of the transitions between bands has local peaks of 49 at 1.1 eV and 23 at 2.5 eV. It is already over 1 at 0.3 eV, the lowest energy that is looked at, so no onset is given. A clear window, in which it stays under 1 just above the plasmon, is looked for only where the plasmon lies under 5 eV.", "At 633 nm, by axis, ε is −26 + 8.0i across c and 24 + 20i along c. Depending on the polarisation, it reflects 89% across c and 51% along c, a contrast of 39 points by the unrounded values.", "Between 0.5 and 5 eV, a small sphere of it in water absorbs with its most prominent peak at 1.75 eV, where its cross-section for each volume is 28 μm² per μm³ and ε is −3.9 + 2.3i for the polarisation that absorbs most. By 5 eV that cross-section has risen further, to 61. The sphere's plasmon needs ε₁ near −3.5 and a small ε₂.", "From 1.82 eV to 1.97 eV the crystal is hyperbolic: ε₁ is negative for one polarisation and positive for another, and in both larger in size than ε₂. The loss matters least at 1.88 eV, where ε is −30 + 8.5i across c and 12 + 5.3i along c. Its lower end is set by the positive ε₁, and just beyond it ε is 2.1 + 2.6i along c. Its upper end is set by the positive ε₁, and just beyond it ε is 24 + 27i along c.", "The remaining notes are on the crystal's structure and ground state.", "The crystal lies 46 meV per atom above another structure of this formula, one built by analogy with a form of CaGa, in space group Cmcm.", "Another structure of this formula, one from the Materials Project in space group I4_1/a, lies 38 meV per atom below the crystal."]}, "run_times": {"this_property": ["r²SCAN single point with independent-particle optics (2 atoms, 1,568 k-points, 392-point k-mesh for the optics, 25 bands, k·p interpolation between the k-points): 21 s on 4 vCPUs (Intel Xeon)."]}}